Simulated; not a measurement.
{"material": "amorphous Al₀.₉Hf₀.₁O₁.₅₅ on GaAs", "family": "amorphous insulators on silicon, germanium and other cubic channels", "design": {"channel": "GaAs", "host": "Al", "guest": "Hf", "share": 0.1, "nitrogen": 0}, "what": "one periodic stack of amorphous Al₀.₉Hf₀.₁O₁.₅₅ and GaAs(001), with two interfaces", "formula": "Al54Ga48Hf6As40O105", "method": "A stack is periodic, with two abrupt interfaces on GaAs(001), and has no native oxide, interlayer, hydrogen or fixed charge. Both of the channel's faces end in Ga. The insulator has just enough extra anions to take the electrons of the faces' cut bonds. The insulator was melted and quenched between the faces by the learned potential PET-MAD, with every mass set to 25 u, under restraints that keep the channel whole, its back bonds free of anions, the anions apart and the film unpolarised. Then r²SCAN relaxed it for up to about eight steps at one k-point, with the channel's inner planes held, and lined up the two sides by the potentials at their atoms. The insulator's edges are medians over 6 cells of the glass alone, which PET-MAD quenched and r²SCAN relaxed. They are from PBE0 with 1/ε∞ of exact exchange, in one snapshot of PET-MAD's zero-point and 300 K vibrations. The channel's edges are HSE06's at r²SCAN's lattice, with the valence edge raised as spin–orbit coupling raises r²SCAN's. The code is our DFT code, but for the channel's lattice and spin–orbit shift and the glass's ε∞, which are VASP's.", "check_against_measurements": {"summary": "This method failed its check, against internal photoemission from one group on 12 channels and photoemission from seven groups on silicon. Between channels, a change in the insulator's conduction edge over the channel's valence edge was 0.68 eV off (root mean square), where 0.5 was allowed and predicting no change gives 0.70. A change of insulator was 0.69 eV off for electrons, against 0.64, and 0.87 for holes, against 0.92. Without silica, both were about twice as far off as predicting no change. Against internal photoemission, the conduction edges of insulators other than silica lay 0.5 eV too low on silicon, on average, and 0.5 eV too high on germanium. Barriers for holes were 0.7 eV too high on average, and Al₂O₃'s and HfO₂'s on silicon 0.9 to 2.3 eV too high. Nine of the alloy channels weren't compared, SiGe among them. The channel's gap, which the barrier for electrons subtracts, is unchecked, as are the density, the permittivity and the bonds.", "properties": {}}, "caveats": ["The potential feels no long-range field, and it sets where the ions near the interface end up, and so the interface's dipole. Melting eight pairs again in r²SCAN moved their mean barriers by up to 0.7 eV, and the standard errors leave that out.", "A stack has a gap if r²SCAN gives it over 0.3 eV at its one k-point. The others are averaged in, and the mean is unsound if they are the majority.", "By our own rule, a cell is partly crystallised if its cations' strongest Bragg peak is over half a perfect crystal's. Glassy ones have 0.15 to 0.4 of it, and some lie between.", "The hybrid's gaps of these glasses can miss those of real films by about 2 eV either way. Silica's is 9.9 eV against a measured 8.9 (Afanas'ev and Stesmans, 2000)."], "against_photoemission": "This very pair wasn't compared. In the check's Al₂O₃ on GaAs, the insulator's conduction edge over the channel's valence edge is 0.12 eV below one group's measured value, and the barrier for holes is 1.19 eV above what follows from that group's gap of the insulator. This design may miss by another amount.", "this_stack": {"electron_barrier_ev": 2.298, "hole_barrier_ev": 3.577, "r2scan_gap_at_one_k_point_ev": 1.706}, "mean_of_all_stacks": {"electron_barrier_ev": 2.441, "hole_barrier_ev": 3.434, "percent_with_a_gap": 100.0}, "partly_crystallised": false, "strongest_bragg_peak_of_the_cations": 0.227, "mean_atom_of_the_channel_faces": {"bonds_to_insulator_anions": 2.125, "bonds_to_insulator_cations": 0.25, "bonds_along_the_face": 0.0, "share_with_under_four_bonds": 0.0}, "largest_force_left_ev_angstrom": 0.051, "quench_ps": 13.8, "structure_from_learned_potential": {"lattice_angstrom": [[11.336, 0.0, 0.0], [0.0, 11.336, 0.0], [0.0, 0.0, 31.674]], "sites_fractional": [["Ga", 0.0274, 0.9982, 0.4534], ["Ga", 0.284, 0.2887, 0.4494], ["Ga", 0.9741, 0.5122, 0.4429], ["Ga", 0.2611, 0.7813, 0.4435], ["Ga", 0.4853, 0.9863, 0.4416], ["Ga", 0.7907, 0.2833, 0.4538], ["Ga", 0.5144, 0.5031, 0.447], ["Ga", 0.6949, 0.7409, 0.4647], ["As", 0.1241, 0.3818, 0.4064], ["As", 0.3779, 0.139, 0.4017], ["As", 0.1185, 0.8762, 0.399], ["As", 0.3809, 0.6319, 0.4055], ["As", 0.635, 0.3695, 0.4048], ["As", 0.8917, 0.1315, 0.4098], ["As", 0.6305, 0.8707, 0.4047], ["As", 0.8574, 0.6432, 0.4023], ["Ga", 0.007, 0.2512, 0.3593], ["Ga", 0.2497, 0.0057, 0.3581], ["Ga", 0.9939, 0.7461, 0.3569], ["Ga", 0.252, 0.5043, 0.36], ["Ga", 0.5066, 0.2554, 0.3574], ["Ga", 0.7574, 0.0059, 0.3611], ["Ga", 0.5029, 0.7514, 0.3578], ["Ga", 0.7533, 0.5024, 0.3586], ["As", 0.125, 0.125, 0.3132], ["As", 0.375, 0.375, 0.3132], ["As", 0.125, 0.625, 0.3132], ["As", 0.375, 0.875, 0.3132], ["As", 0.625, 0.125, 0.3132], ["As", 0.875, 0.375, 0.3132], ["As", 0.625, 0.625, 0.3132], ["As", 0.875, 0.875, 0.3132], ["Ga", 0.0, 0.0, 0.2684], ["Ga", 0.25, 0.25, 0.2684], ["Ga", 0.0, 0.5, 0.2684], ["Ga", 0.25, 0.75, 0.2684], ["Ga", 0.5, 0.0, 0.2684], ["Ga", 0.75, 0.25, 0.2684], ["Ga", 0.5, 0.5, 0.2684], ["Ga", 0.75, 0.75, 0.2684], ["As", 0.125, 0.375, 0.2237], ["As", 0.375, 0.125, 0.2237], ["As", 0.125, 0.875, 0.2237], ["As", 0.375, 0.625, 0.2237], ["As", 0.625, 0.375, 0.2237], ["As", 0.875, 0.125, 0.2237], ["As", 0.625, 0.875, 0.2237], ["As", 0.875, 0.625, 0.2237], ["Ga", 0.0, 0.25, 0.179], ["Ga", 0.25, 0.0, 0.179], ["Ga", 0.0, 0.75, 0.179], ["Ga", 0.25, 0.5, 0.179], ["Ga", 0.5, 0.25, 0.179], ["Ga", 0.75, 0.0, 0.179], ["Ga", 0.5, 0.75, 0.179], ["Ga", 0.75, 0.5, 0.179], ["As", 0.125, 0.125, 0.1342], ["As", 0.375, 0.375, 0.1342], ["As", 0.125, 0.625, 0.1342], ["As", 0.375, 0.875, 0.1342], ["As", 0.625, 0.125, 0.1342], ["As", 0.875, 0.375, 0.1342], ["As", 0.625, 0.625, 0.1342], ["As", 0.875, 0.875, 0.1342], ["Ga", 0.9948, 0.0073, 0.0875], ["Ga", 0.2468, 0.2535, 0.0901], ["Ga", 0.9845, 0.5098, 0.0907], ["Ga", 0.2467, 0.7567, 0.0887], ["Ga", 0.4982, 0.0007, 0.0903], ["Ga", 0.7499, 0.2578, 0.0866], ["Ga", 0.5001, 0.4988, 0.0884], ["Ga", 0.7528, 0.7503, 0.0881], ["As", 0.1027, 0.3761, 0.0506], ["As", 0.3754, 0.1283, 0.046], ["As", 0.1227, 0.887, 0.042], ["As", 0.3642, 0.6198, 0.0466], ["As", 0.6299, 0.3873, 0.0387], ["As", 0.8815, 0.1438, 0.0397], ["As", 0.6263, 0.8804, 0.0447], ["As", 0.8685, 0.626, 0.0389], ["Ga", 0.0224, 0.2689, 0.9872], ["Ga", 0.2292, 0.0366, 0.9995], ["Ga", 0.007, 0.75, 0.9981], ["Ga", 0.2003, 0.5154, 0.0063], ["Ga", 0.5051, 0.2463, 0.0016], ["Ga", 0.7288, 0.0349, 0.0038], ["Ga", 0.5087, 0.7336, 0.0077], ["Ga", 0.7239, 0.5356, 0.9849], ["O", 0.915, 0.1525, 0.7514], ["Al", 0.8609, 0.3096, 0.8895], ["O", 0.0221, 0.7063, 0.5537], ["O", 0.5505, 0.7379, 0.7558], ["O", 0.5483, 0.2664, 0.538], ["O", 0.4569, 0.8824, 0.8804], ["O", 0.5611, 0.4238, 0.6447], ["Hf", 0.1301, 0.1519, 0.5483], ["O", 0.4935, 0.5251, 0.784], ["O", 0.1838, 0.3033, 0.6018], ["O", 0.2643, 0.2977, 0.6902], ["Al", 0.7016, 0.1623, 0.8439], ["Al", 0.4067, 0.4442, 0.9261], ["Al", 0.123, 0.0607, 0.6652], ["O", 0.3385, 0.9227, 0.4584], ["Al", 0.3688, 0.8857, 0.9256], ["Al", 0.5109, 0.8262, 0.6229], ["Al", 0.6227, 0.354, 0.6946], ["Al", 0.6209, 0.8737, 0.8738], ["Al", 0.9586, 0.0185, 0.6041], ["O", 0.2823, 0.3893, 0.9002], ["O", 0.7106, 0.8674, 0.7174], ["Al", 0.3421, 0.9252, 0.6773], ["Al", 0.0026, 0.4237, 0.807], ["O", 0.9208, 0.4804, 0.5538], ["O", 0.4025, 0.3972, 0.4751], ["Al", 0.6766, 0.1215, 0.9256], ["Al", 0.896, 0.9317, 0.925], ["O", 0.2607, 0.7281, 0.5705], ["Al", 0.1684, 0.0415, 0.9014], ["Al", 0.1424, 0.2965, 0.6547], ["O", 0.0679, 0.3469, 0.7612], ["O", 0.7166, 0.2511, 0.8985], ["O", 0.2166, 0.968, 0.8542], ["O", 0.1393, 0.6529, 0.9798], ["O", 0.9647, 0.3094, 0.9327], ["O", 0.7967, 0.8897, 0.8833], ["Al", 0.5687, 0.9451, 0.5312], ["O", 0.3129, 0.8312, 0.717], ["O", 0.2809, 0.0015, 0.9438], ["Al", 0.1264, 0.5578, 0.6675], ["O", 0.1765, 0.5092, 0.5527], ["O", 0.2125, 0.1937, 0.8965], ["O", 0.3825, 0.9011, 0.7975], ["O", 0.12, 0.5924, 0.8955], ["O", 0.777, 0.1932, 0.5045], ["O", 0.6813, 0.2528, 0.5994], ["O", 0.9338, 0.4284, 0.8617], ["Al", 0.2615, 0.4369, 0.591], ["O", 0.8901, 0.8864, 0.5797], ["O", 0.6259, 0.0525, 0.8795], ["O", 0.6336, 0.5855, 0.4768], ["Al", 0.7112, 0.4064, 0.7927], ["O", 0.3169, 0.3871, 0.7631], ["Al", 0.9476, 0.6002, 0.5881], ["Hf", 0.0884, 0.4291, 0.8973], ["O", 0.0672, 0.5487, 0.4877], ["O", 0.342, 0.1809, 0.8221], ["O", 0.2693, 0.0066, 0.5491], ["O", 0.853, 0.0862, 0.6326], ["Al", 0.7439, 0.1813, 0.6452], ["O", 0.1431, 0.0651, 0.4873], ["O", 0.6689, 0.8473, 0.6313], ["O", 0.9665, 0.985, 0.8233], ["O", 0.3042, 0.2101, 0.5068], ["O", 0.027, 0.007, 0.9154], ["O", 0.4032, 0.3943, 0.5728], ["O", 0.7701, 0.2978, 0.6839], ["O", 0.7719, 0.5046, 0.9306], ["O", 0.4984, 0.2786, 0.7141], ["Al", 0.2501, 0.275, 0.9441], ["O", 0.8606, 0.3913, 0.7778], ["Al", 0.6855, 0.562, 0.8901], ["Al", 0.8034, 0.7931, 0.612], ["O", 0.051, 0.193, 0.6801], ["Al", 0.6426, 0.9535, 0.6775], ["Al", 0.2777, 0.2972, 0.8532], ["O", 0.019, 0.5809, 0.791], ["O", 0.1403, 0.3729, 0.8388], ["O", 0.4456, 0.559, 0.7085], ["O", 0.4193, 0.3772, 0.8391], ["O", 0.4802, 0.0396, 0.4992], ["O", 0.3123, 0.6743, 0.7804], ["Al", 0.5125, 0.5698, 0.6588], ["Al", 0.817, 0.9146, 0.8293], ["O", 0.7577, 0.0519, 0.8085], ["O", 0.4159, 0.6499, 0.8595], ["O", 0.1551, 0.7139, 0.6616], ["O", 0.4768, 0.8876, 0.5725], ["Al", 0.4036, 0.7937, 0.7575], ["O", 0.4943, 0.9136, 0.6698], ["O", 0.17, 0.0269, 0.7739], ["O", 0.827, 0.7025, 0.5002], ["Al", 0.2801, 0.6984, 0.6262], ["O", 0.448, 0.6819, 0.6283], ["Al", 0.4128, 0.3171, 0.523], ["Al", 0.6921, 0.8024, 0.7711], ["Al", 0.8386, 0.0508, 0.5215], ["O", 0.1591, 0.4028, 0.9613], ["O", 0.0255, 0.7329, 0.7327], ["O", 0.6557, 0.4427, 0.74], ["Al", 0.3697, 0.1886, 0.7028], ["O", 0.2575, 0.7884, 0.9067], ["Al", 0.3564, 0.538, 0.7537], ["Al", 0.3149, 0.8768, 0.5723], ["O", 0.3548, 0.5848, 0.9419], ["O", 0.3106, 0.8622, 0.628], ["O", 0.8475, 0.4273, 0.4755], ["O", 0.2596, 0.5351, 0.6344], ["O", 0.1068, 0.0757, 0.6089], ["Al", 0.9141, 0.6822, 0.7693], ["O", 0.079, 0.4122, 0.6845], ["O", 0.3958, 0.1232, 0.7521], ["O", 0.8042, 0.6632, 0.5826], ["Al", 0.3117, 0.0479, 0.7921], ["Hf", 0.9329, 0.2931, 0.7219], ["Al", 0.4927, 0.5184, 0.8404], ["Al", 0.4958, 0.6639, 0.9228], ["O", 0.5854, 0.6212, 0.9743], ["Al", 0.7527, 0.7272, 0.6946], ["Al", 0.0278, 0.7891, 0.6799], ["O", 0.9108, 0.9319, 0.4943], ["Al", 0.6739, 0.1899, 0.548], ["O", 0.5335, 0.5029, 0.9014], ["O", 0.1463, 0.786, 0.8096], ["O", 0.4029, 0.3156, 0.9602], ["O", 0.647, 0.4758, 0.5592], ["O", 0.0019, 0.5678, 0.6355], ["O", 0.655, 0.856, 0.8206], ["O", 0.1947, 0.7579, 0.493], ["O", 0.6046, 0.1353, 0.9752], ["Al", 0.2159, 0.6568, 0.9304], ["Hf", 0.314, 0.791, 0.8433], ["O", 0.6692, 0.5058, 0.8366], ["Al", 0.1882, 0.3903, 0.7304], ["O", 0.6314, 0.2707, 0.807], ["O", 0.6371, 0.1008, 0.6709], ["Hf", 0.4539, 0.2807, 0.784], ["O", 0.6282, 0.7119, 0.8948], ["O", 0.6261, 0.8321, 0.504], ["Al", 0.309, 0.0403, 0.4963], ["Al", 0.1462, 0.6726, 0.7676], ["O", 0.8741, 0.7619, 0.6619], ["Al", 0.5695, 0.3728, 0.5888], ["O", 0.0758, 0.2935, 0.5206], ["O", 0.7872, 0.0308, 0.9489], ["O", 0.771, 0.6576, 0.7452], ["O", 0.9594, 0.0932, 0.5524], ["Hf", 0.7669, 0.5399, 0.5237], ["Al", 0.1599, 0.6589, 0.5313], ["Al", 0.1095, 0.9385, 0.8124], ["O", 0.64, 0.6308, 0.6819], ["O", 0.8486, 0.8036, 0.7924], ["O", 0.8648, 0.2129, 0.8444], ["O", 0.0396, 0.9349, 0.666], ["Al", 0.9161, 0.8014, 0.5297], ["O", 0.2822, 0.0695, 0.6769], ["O", 0.6938, 0.0335, 0.5478], ["Al", 0.0517, 0.4401, 0.5267], ["O", 0.1996, 0.5535, 0.7282], ["Al", 0.9001, 0.1141, 0.8033], ["Al", 0.5839, 0.5867, 0.7391], ["O", 0.1646, 0.1796, 0.9795], ["O", 0.4549, 0.7955, 0.9568], ["O", 0.9173, 0.8153, 0.9593]]}, "structure_after_r2scan": {"lattice_angstrom": [[11.336, 0.0, 0.0], [0.0, 11.336, 0.0], [0.0, 0.0, 31.674]], "sites_fractional": [["Ga", 0.0332, 0.9901, 0.4538], ["Ga", 0.2846, 0.2782, 0.4496], ["Ga", 0.976, 0.5018, 0.4441], ["Ga", 0.2576, 0.7727, 0.444], ["Ga", 0.4851, 0.977, 0.4414], ["Ga", 0.8036, 0.2673, 0.4575], ["Ga", 0.5202, 0.4931, 0.4472], ["Ga", 0.706, 0.725, 0.4631], ["As", 0.1265, 0.3767, 0.4069], ["As", 0.3788, 0.1324, 0.4017], ["As", 0.1208, 0.8713, 0.3981], ["As", 0.3839, 0.6264, 0.407], ["As", 0.6415, 0.3593, 0.4061], ["As", 0.896, 0.1232, 0.4098], ["As", 0.6324, 0.8663, 0.4045], ["As", 0.8595, 0.6356, 0.4035], ["Ga", 0.006, 0.2494, 0.3596], ["Ga", 0.2491, 0.0033, 0.3579], ["Ga", 0.9923, 0.7443, 0.3572], ["Ga", 0.2529, 0.5031, 0.3605], ["Ga", 0.5072, 0.2541, 0.3581], ["Ga", 0.7551, 0.0033, 0.3613], ["Ga", 0.5018, 0.7505, 0.3583], ["Ga", 0.7506, 0.4982, 0.3592], ["As", 0.125, 0.125, 0.3132], ["As", 0.375, 0.375, 0.3132], ["As", 0.125, 0.625, 0.3132], ["As", 0.375, 0.875, 0.3132], ["As", 0.625, 0.125, 0.3132], ["As", 0.875, 0.375, 0.3132], ["As", 0.625, 0.625, 0.3132], ["As", 0.875, 0.875, 0.3132], ["Ga", 0.0, 0.0, 0.2684], ["Ga", 0.25, 0.25, 0.2684], ["Ga", 0.0, 0.5, 0.2684], ["Ga", 0.25, 0.75, 0.2684], ["Ga", 0.5, 0.0, 0.2684], ["Ga", 0.75, 0.25, 0.2684], ["Ga", 0.5, 0.5, 0.2684], ["Ga", 0.75, 0.75, 0.2684], ["As", 0.125, 0.375, 0.2237], ["As", 0.375, 0.125, 0.2237], ["As", 0.125, 0.875, 0.2237], ["As", 0.375, 0.625, 0.2237], ["As", 0.625, 0.375, 0.2237], ["As", 0.875, 0.125, 0.2237], ["As", 0.625, 0.875, 0.2237], ["As", 0.875, 0.625, 0.2237], ["Ga", 0.0, 0.25, 0.179], ["Ga", 0.25, 0.0, 0.179], ["Ga", 0.0, 0.75, 0.179], ["Ga", 0.25, 0.5, 0.179], ["Ga", 0.5, 0.25, 0.179], ["Ga", 0.75, 0.0, 0.179], ["Ga", 0.5, 0.75, 0.179], ["Ga", 0.75, 0.5, 0.179], ["As", 0.125, 0.125, 0.1342], ["As", 0.375, 0.375, 0.1342], ["As", 0.125, 0.625, 0.1342], ["As", 0.375, 0.875, 0.1342], ["As", 0.625, 0.125, 0.1342], ["As", 0.875, 0.375, 0.1342], ["As", 0.625, 0.625, 0.1342], ["As", 0.875, 0.875, 0.1342], ["Ga", 0.9966, 0.0046, 0.087], ["Ga", 0.2498, 0.2493, 0.0897], ["Ga", 0.9877, 0.5064, 0.0902], ["Ga", 0.2472, 0.7538, 0.0888], ["Ga", 0.4998, 0.9986, 0.09], ["Ga", 0.7506, 0.2553, 0.0862], ["Ga", 0.5007, 0.4966, 0.088], ["Ga", 0.7545, 0.7475, 0.0879], ["As", 0.103, 0.3668, 0.0502], ["As", 0.3729, 0.1199, 0.0445], ["As", 0.1218, 0.8789, 0.0413], ["As", 0.3608, 0.6136, 0.0462], ["As", 0.6266, 0.3797, 0.0378], ["As", 0.8823, 0.1401, 0.0388], ["As", 0.6268, 0.8765, 0.0444], ["As", 0.867, 0.6184, 0.0388], ["Ga", 0.0232, 0.2608, 0.9852], ["Ga", 0.228, 0.0238, 0.9973], ["Ga", 0.006, 0.7393, 0.998], ["Ga", 0.199, 0.5036, 0.005], ["Ga", 0.5022, 0.2368, 0.0001], ["Ga", 0.7299, 0.0289, 0.0032], ["Ga", 0.5061, 0.7298, 0.0094], ["Ga", 0.7221, 0.5246, 0.9846], ["O", 0.9006, 0.1246, 0.7507], ["Al", 0.8608, 0.2864, 0.8864], ["O", 0.0276, 0.6913, 0.5567], ["O", 0.5492, 0.7033, 0.7567], ["O", 0.5643, 0.2562, 0.5313], ["O", 0.4525, 0.8592, 0.8781], ["O", 0.5634, 0.4002, 0.6432], ["Hf", 0.1386, 0.1465, 0.5497], ["O", 0.4853, 0.4852, 0.7796], ["O", 0.193, 0.2838, 0.5951], ["O", 0.2632, 0.2589, 0.6835], ["Al", 0.6972, 0.1394, 0.8428], ["Al", 0.3989, 0.4282, 0.9232], ["Al", 0.122, 0.0314, 0.6729], ["O", 0.3409, 0.909, 0.4596], ["Al", 0.366, 0.8679, 0.9234], ["Al", 0.5066, 0.8098, 0.6208], ["Al", 0.6209, 0.3281, 0.6928], ["Al", 0.6159, 0.8517, 0.8722], ["Al", 0.9737, 0.9985, 0.6091], ["O", 0.274, 0.3732, 0.8977], ["O", 0.7029, 0.8426, 0.7171], ["Al", 0.3415, 0.8927, 0.6767], ["Al", 0.001, 0.4025, 0.8029], ["O", 0.9289, 0.466, 0.5586], ["O", 0.4051, 0.3861, 0.4736], ["Al", 0.6729, 0.1037, 0.9244], ["Al", 0.8922, 0.9145, 0.9236], ["O", 0.2677, 0.7101, 0.566], ["Al", 0.1647, 0.0225, 0.8984], ["Al", 0.1385, 0.2464, 0.6468], ["O", 0.0625, 0.3291, 0.7552], ["O", 0.7152, 0.2305, 0.8957], ["O", 0.2117, 0.9499, 0.8505], ["O", 0.1371, 0.64, 0.9791], ["O", 0.962, 0.2924, 0.93], ["O", 0.7929, 0.8686, 0.8825], ["Al", 0.5732, 0.9278, 0.5291], ["O", 0.3144, 0.798, 0.7158], ["O", 0.2764, 0.9834, 0.9414], ["Al", 0.1391, 0.5335, 0.6649], ["O", 0.1834, 0.4912, 0.5507], ["O", 0.2095, 0.1747, 0.8947], ["O", 0.3793, 0.8724, 0.7955], ["O", 0.1155, 0.5761, 0.8942], ["O", 0.7977, 0.1723, 0.5077], ["O", 0.6791, 0.2282, 0.5977], ["O", 0.9294, 0.4083, 0.8588], ["Al", 0.2715, 0.416, 0.5875], ["O", 0.8891, 0.8746, 0.5765], ["O", 0.6206, 0.031, 0.8791], ["O", 0.6407, 0.5716, 0.478], ["Al", 0.7076, 0.3826, 0.7911], ["O", 0.308, 0.3545, 0.7573], ["Al", 0.949, 0.5895, 0.5913], ["Hf", 0.0829, 0.4129, 0.8945], ["O", 0.0656, 0.5375, 0.4899], ["O", 0.3323, 0.1589, 0.8195], ["O", 0.2678, 0.9923, 0.5496], ["O", 0.8569, 0.0668, 0.6319], ["Al", 0.7426, 0.1566, 0.6433], ["O", 0.1501, 0.0584, 0.4861], ["O", 0.6637, 0.8328, 0.6288], ["O", 0.9634, 0.9583, 0.8208], ["O", 0.3103, 0.1988, 0.5064], ["O", 0.0236, 0.9889, 0.9131], ["O", 0.4144, 0.3731, 0.5707], ["O", 0.7679, 0.2732, 0.6816], ["O", 0.7639, 0.4935, 0.93], ["O", 0.4966, 0.2533, 0.7126], ["Al", 0.245, 0.2589, 0.942], ["O", 0.8572, 0.3664, 0.7769], ["Al", 0.6769, 0.5429, 0.8882], ["Al", 0.7984, 0.784, 0.609], ["O", 0.0511, 0.1642, 0.6877], ["Al", 0.6396, 0.9311, 0.6771], ["Al", 0.2712, 0.2754, 0.8511], ["O", 0.0205, 0.5589, 0.7863], ["O", 0.1343, 0.3515, 0.8356], ["O", 0.4428, 0.5316, 0.7045], ["O", 0.4131, 0.3526, 0.8379], ["O", 0.4824, 0.0267, 0.4993], ["O", 0.306, 0.6402, 0.7749], ["Al", 0.5134, 0.5466, 0.6556], ["Al", 0.8135, 0.8872, 0.8281], ["O", 0.753, 0.026, 0.809], ["O", 0.4051, 0.6225, 0.8513], ["O", 0.1738, 0.693, 0.6587], ["O", 0.4797, 0.8692, 0.5692], ["Al", 0.4024, 0.7612, 0.7566], ["O", 0.493, 0.8898, 0.6698], ["O", 0.1681, 0.9986, 0.7693], ["O", 0.8353, 0.6903, 0.5011], ["Al", 0.2895, 0.6755, 0.6216], ["O", 0.4544, 0.6601, 0.6245], ["Al", 0.4247, 0.3017, 0.5202], ["Al", 0.6915, 0.7712, 0.77], ["Al", 0.8525, 0.0263, 0.5278], ["O", 0.1512, 0.3865, 0.9595], ["O", 0.0274, 0.7096, 0.7266], ["O", 0.6565, 0.4187, 0.7376], ["Al", 0.3704, 0.1586, 0.7017], ["O", 0.2546, 0.7703, 0.9049], ["Al", 0.3489, 0.5049, 0.7483], ["Al", 0.3194, 0.8592, 0.5691], ["O", 0.351, 0.5695, 0.9408], ["O", 0.3224, 0.8404, 0.6247], ["O", 0.855, 0.4143, 0.4781], ["O", 0.2683, 0.514, 0.6299], ["O", 0.1121, 0.0932, 0.6183], ["Al", 0.9172, 0.6618, 0.7647], ["O", 0.0862, 0.3814, 0.6716], ["O", 0.3971, 0.0968, 0.7515], ["O", 0.8052, 0.6479, 0.583], ["Al", 0.308, 0.0219, 0.7906], ["Hf", 0.9255, 0.2627, 0.7209], ["Al", 0.4862, 0.4939, 0.8363], ["Al", 0.4991, 0.6457, 0.9283], ["O", 0.5832, 0.6126, 0.9772], ["Al", 0.7495, 0.7063, 0.6923], ["Al", 0.0269, 0.7461, 0.6699], ["O", 0.9238, 0.919, 0.4946], ["Al", 0.6802, 0.1703, 0.5455], ["O", 0.5274, 0.4876, 0.9012], ["O", 0.1457, 0.7617, 0.8057], ["O", 0.3978, 0.3008, 0.9578], ["O", 0.6555, 0.4599, 0.5605], ["O", 0.001, 0.5853, 0.6422], ["O", 0.6543, 0.8279, 0.8194], ["O", 0.1761, 0.749, 0.4911], ["O", 0.6052, 0.1269, 0.9745], ["Al", 0.2105, 0.641, 0.9293], ["Hf", 0.3095, 0.7649, 0.8417], ["O", 0.6599, 0.4851, 0.8346], ["Al", 0.1829, 0.3553, 0.7215], ["O", 0.6277, 0.2479, 0.8057], ["O", 0.6353, 0.0778, 0.6691], ["Hf", 0.4479, 0.2581, 0.7819], ["O", 0.6196, 0.6928, 0.8946], ["O", 0.6278, 0.8172, 0.4999], ["Al", 0.31, 0.0288, 0.4966], ["Al", 0.1461, 0.6494, 0.7624], ["O", 0.8646, 0.7552, 0.6593], ["Al", 0.5765, 0.3533, 0.5875], ["O", 0.0725, 0.2774, 0.5185], ["O", 0.7849, 0.0151, 0.948], ["O", 0.7752, 0.6349, 0.7418], ["O", 0.9795, 0.0691, 0.5566], ["Hf", 0.7727, 0.5287, 0.5257], ["Al", 0.159, 0.6414, 0.5292], ["Al", 0.106, 0.9134, 0.8088], ["O", 0.6372, 0.6084, 0.6805], ["O", 0.8486, 0.7766, 0.7912], ["O", 0.865, 0.1884, 0.8428], ["O", 0.0454, 0.9043, 0.6544], ["Al", 0.9301, 0.7872, 0.5285], ["O", 0.2801, 0.0335, 0.6799], ["O", 0.698, 0.0141, 0.5469], ["Al", 0.0528, 0.4239, 0.5278], ["O", 0.196, 0.5211, 0.721], ["Al", 0.8946, 0.0873, 0.8026], ["Al", 0.5777, 0.5571, 0.736], ["O", 0.162, 0.1661, 0.9784], ["O", 0.4518, 0.7828, 0.9569], ["O", 0.9161, 0.7994, 0.9582]]}, "definitions": "The barrier for holes is the channel's valence edge less the insulator's, and that for electrons is the insulator's conduction edge less the channel's. By our own rule, the glass's valence edge passes over one filled level for every 20 anions, which in oxides usually puts it 0.2 to 0.7 eV under the highest, and with nitrogen can put it further. Its conduction edge passes over up to as many empty levels that are spread over fewer than ten atoms.", "run_times": ["r²SCAN and HSE06 on the channel's crystal in our DFT code (8 atoms): 46 s on 16 vCPUs (Intel Xeon).", "melt, quench and vibrations of the glass with PET-MAD, 6 runs (120 atoms): 1,011 to 3,952 s each on 4 vCPUs (AMD EPYC, Intel Xeon).", "r²SCAN relaxation of the glass in our DFT code, 6 runs (120 atoms): 106 to 282 s each on 16 vCPUs (AMD EPYC, Intel Xeon).", "levels of the glass in our DFT code, once with HSE06 and twice with dielectric-dependent PBE0, 6 runs (120 atoms): 231 to 403 s each on 16 vCPUs (AMD EPYC, Intel Xeon).", "melt and quench of the insulator on the channel with PET-MAD, 10 runs (253 atoms): 1,034 to 4,592 s each on 16 vCPUs (AMD EPYC).", "r²SCAN relaxation of the stack in our DFT code, 10 runs (253 atoms): 225 to 399 s each on 16 vCPUs (AMD EPYC, Intel Xeon)."]}